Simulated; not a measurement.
{"formula": "CsKNaSb", "space_group": "P-3m1", "property": "relaxed structure and formation energy", "method": {"name": "r²SCAN+rVV10", "program": "dft"}, "notes": ["A learned potential took the relaxation's first steps, and DFT finished it. No distortion of lower symmetry was looked for, except any that an order of spins or orbitals brings, so the crystal may be unstable against one.", "The values with spin–orbit coupling rest on a further run, with no atom moved. All the others leave it out.", "The hull is built from a list of measured and predicted phases of these elements, in the same method. Most of those were relaxed by a learned potential and then loosely by DFT, which in a few left the potential's cell as it was.", "The formation energy is relative to bcc Cs, bcc K, bcc Na and rhombohedral Sb.", "Our list of phases has no other structure of this formula, so none was compared.", "Without spin–orbit coupling, a narrow gap in r²SCAN+rVV10 of a compound of Sb, Te, Hg or Tl can be too wide as well as too narrow.", "With spin–orbit coupling a gap in r²SCAN+rVV10 is usually too narrow, so it needn't be nearer the real one than the gap without."], "structure": {"cell": {"a": 5.665, "c": 11.687}, "sites": [["Cs", "2d", "1/3", "2/3", 0.0915], ["K", "2d", "1/3", "2/3", 0.4187], ["Na", "2c", 0, 0, 0.279], ["Sb", "2d", "1/3", "2/3", 0.7304]], "relaxed_in": "r²SCAN+rVV10", "before_relaxation": {"source": "a calculated one from the Open Quantum Materials Database", "space_group": "P-3m1", "cell": {"a": 5.7, "c": 11.808}, "sites": [["Cs", "2d", "1/3", "2/3", 0.0951], ["K", "2d", "1/3", "2/3", 0.4206], ["Na", "2c", 0, 0, 0.2809], ["Sb", "2d", "1/3", "2/3", 0.7312]]}}, "values": {"formation_energy_eV_per_atom": -0.577, "energy_above_hull_meV_per_atom": 11, "cohesive_energy_eV_per_atom": 1.98, "band_gap_eV": 0.85, "gap_is_direct": true, "least_direct_gap_eV": 0.85, "density_g_per_cm3": 3.24, "volume_Å3_per_atom": 40.6, "magnetic_order": "none", "formation_energy_with_spin_orbit_eV_per_atom": -0.578, "band_gap_with_spin_orbit_eV": 0.7, "least_direct_gap_with_spin_orbit_eV": 0.7, "dimensions_of_bonding": 3, "is_polar": false, "nearest_neighbours_Å": {"Na–Sb": 3.27, "K–Sb": 3.64, "Cs–K": 3.82}, "neighbours": {"Cs": "1 K at 3.82 Å, 4 Sb (3 at 3.88 and 1 at 4.22 Å), 3 Cs at 3.91 Å and 3 Na at 3.94 Å", "K": "4 Sb (1 at 3.64 and 3 at 3.71 Å), 3 Na at 3.66 Å, 3 K at 3.78 Å and 1 Cs at 3.82 Å", "Na": "3 Sb at 3.27 Å, 3 K at 3.66 Å and 3 Cs at 3.94 Å", "Sb": "3 Na at 3.27 Å, 4 K (1 at 3.64 and 3 at 3.71 Å) and 4 Cs (3 at 3.88 and 1 at 4.22 Å)"}, "lowest_mixture_of_other_formulas": [{"formula": "KNa2Sb", "space_group": "Fm-3m", "share_of_atoms": 0.5, "formation_energy_eV_per_atom": -0.589, "structure_is_from": "the Materials Project"}, {"formula": "CsK2Sb", "space_group": "Fm-3m", "share_of_atoms": 0.25, "formation_energy_eV_per_atom": -0.595, "structure_is_from": "the Materials Project"}, {"formula": "Cs3Sb", "space_group": "Pmmn", "share_of_atoms": 0.25, "formation_energy_eV_per_atom": -0.578, "structure_is_from": "our own calculations"}], "energy_above_that_mixture_meV_per_atom": 11}, "notes_on_the_results": {"notes": ["The relaxed crystal is itself among the listed phases, one from OQMD.", "No moments survive from a start with parallel spins.", "The band gap is direct, at Γ."], "on_the_method": {"known_error": "On compounds with a large volume per atom in our tests, it missed measured formation enthalpies by 0.06 eV per atom and volumes by 1.7% on average. Its competing phases and elements may have used any of our builds. Put on one zero, their energies agreed within 0.13 meV per atom in nine of ten, but about one magnetic run in fifty ended in another state."}}, "run_times": {"relaxation_and_ground_state": ["The learned potential PET-MAD, first guess at the structure, which DFT may not use (8 atoms): 9 s on 4 vCPUs (Intel Xeon).", "r²SCAN+rVV10 single point, 2 runs (8 atoms): 7 s (75 k-points) and 8 s (36 k-points, spin-polarised) on 4 vCPUs (AMD EPYC).", "r²SCAN+rVV10 relaxation, 2 runs (8 atoms): 8 s (196 k-points, 3 steps) and 9 s (75 k-points, 7 steps) on 16 vCPUs (AMD EPYC).", "r²SCAN+rVV10 single point with band energies (8 atoms, 72 k-points, bands at 68 k-points): 9 s on 16 vCPUs (AMD EPYC).", "r²SCAN+rVV10 single point with band energies (8 atoms, 72 k-points, bands at 3 k-points): 9 s on 4 vCPUs (AMD EPYC).", "r²SCAN+rVV10+SOC single point with band energies, 2 runs (8 atoms, 75 k-points): 7 s (bands at 8 k-points) and 8 s (with a search for the band edges over many further k-points) on 16 vCPUs (AMD EPYC).", "Together these used 13 vCPU-minutes."]}}